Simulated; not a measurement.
{"material": "amorphous Sb₂₀Te₈₀", "family": "chalcogenide glasses", "design": {"Ge": 0, "As": 0, "Sb": 20, "Si": 0, "Ga": 0, "chalcogens": {"Te": 100}}, "nominal_atomic_percent": {"Sb": 20, "Te": 80.0}, "method": "One small cell of this glass, which a learned potential quenched from the melt. r²SCAN-D3 in the DFT code relaxed the atoms without spin, in a cell whose volume the potential had set, and HSE06 was run on the result. A gap lies between a cell's highest filled and lowest empty levels at Γ. The gap without tail states leaves about four orbitals per hundred atoms out of each band. The formation energy is from the elements' crystals, with no correction. The quench is many orders of magnitude faster than any real melt's, and the glass has no hydrogen or pores, so a deposited film may be denser or lighter. This composition may crystallise or unmix when it is really melted. In tests r²SCAN-D3 lowered the potential's resting cells by 20 to 75 meV/atom, so the potential's structures are approximate. No glass with Sb and without Ge was compared with measurements. In such selenides this potential has given Sb four Se at 2.72 Å, where measured Ge–Ga–Sb–Se glasses have three at 2.58 Å, so this network may be its artefact.", "check_against_measurements": "None of these values has been checked against measurements.", "atoms_in_the_cell": {"Sb": 16, "Te": 64}, "shows_crystalline_order": false, "formation_energy_ev_per_atom": 0.048, "r2scan_gap_ev": 0.253, "r2scan_gap_without_tail_states_ev": 0.787, "hse06_gap_ev": 0.388, "hse06_gap_without_tail_states_ev": 1.039, "relaxation": {"converged": true, "steps": 30, "energy_change_ev": -3.741, "largest_force_left_ev_per_angstrom": 0.044}, "structure_from_the_learned_potential": {"cubic_cell_side_angstrom": 14.032, "positions_angstrom": {"Sb": [[8.984, 12.669, 7.287], [4.989, 6.563, 6.713], [10.955, 13.282, 2.751], [11.177, 1.846, 7.349], [7.925, 1.727, 1.564], [12.218, 2.456, 0.395], [4.048, 2.429, 0.451], [2.005, 7.351, 12.089], [11.216, 9.936, 4.548], [12.05, 5.877, 12.286], [4.463, 9.463, 3.213], [9.176, 5.732, 9.315], [9.341, 9.517, 10.064], [12.14, 6.116, 5.579], [4.314, 9.941, 9.744], [6.204, 5.733, 2.528]], "Te": [[3.296, 13.605, 0.274], [0.195, 6.477, 3.673], [5.321, 2.516, 3.011], [2.291, 9.908, 1.413], [11.501, 11.289, 8.838], [13.71, 0.69, 2.175], [1.527, 8.978, 9.377], [6.846, 0.291, 6.218], [9.701, 7.765, 13.745], [0.649, 4.889, 11.538], [5.012, 9.713, 6.711], [3.028, 3.367, 4.856], [2.526, 6.268, 0.856], [6.672, 11.042, 13.522], [0.259, 10.53, 3.347], [2.296, 0.382, 6.031], [12.409, 7.106, 1.672], [1.592, 12.105, 7.509], [6.9, 13.654, 12.531], [8.396, 11.736, 2.808], [13.761, 8.747, 13.017], [0.003, 1.453, 12.31], [12.416, 8.695, 6.782], [10.48, 3.547, 11.367], [4.3, 13.671, 11.548], [10.292, 10.34, 12.851], [13.894, 12.978, 13.631], [8.889, 4.414, 1.147], [5.009, 3.608, 6.932], [10.185, 0.507, 13.951], [10.191, 7.073, 3.539], [2.418, 9.903, 5.597], [5.26, 12.297, 3.403], [2.682, 13.442, 3.3], [13.359, 2.246, 4.756], [5.068, 5.244, 13.587], [11.961, 12.614, 5.38], [2.821, 1.893, 8.745], [6.562, 8.387, 1.503], [12.133, 10.899, 1.42], [6.406, 3.553, 9.784], [12.874, 3.259, 9.103], [11.201, 3.45, 3.383], [7.55, 7.604, 11.641], [7.659, 3.962, 12.526], [5.137, 7.24, 9.972], [1.181, 13.796, 9.887], [9.121, 1.59, 4.162], [0.366, 11.111, 11.407], [0.511, 4.256, 6.942], [4.146, 10.035, 12.75], [9.33, 0.877, 9.431], [8.384, 10.332, 5.287], [3.733, 6.462, 4.071], [9.598, 4.157, 6.922], [11.671, 7.136, 9.795], [5.282, 13.709, 8.513], [7.321, 11.504, 9.317], [8.464, 8.026, 7.662], [1.633, 3.607, 1.329], [7.492, 6.432, 5.068], [3.821, 3.576, 10.925], [11.06, 13.218, 10.84], [2.265, 6.4, 8.152]]}}, "structure_relaxed_by_dft": {"cubic_cell_side_angstrom": 14.032, "positions_angstrom": {"Sb": [[8.975, 12.648, 7.228], [4.877, 6.76, 7.021], [11.061, 13.276, 2.65], [11.209, 1.621, 8.303], [8.121, 1.696, 1.751], [12.227, 2.542, 0.346], [4.067, 2.739, 0.184], [2.082, 7.596, 11.791], [11.246, 10.004, 4.411], [11.866, 6.583, 12.45], [4.632, 9.601, 3.182], [8.854, 5.356, 9.497], [9.257, 9.289, 9.787], [11.835, 6.05, 5.806], [4.344, 10.029, 9.507], [6.171, 5.672, 2.667]], "Te": [[3.311, 13.627, 13.959], [13.984, 5.833, 3.937], [5.263, 2.476, 2.963], [2.683, 9.807, 1.043], [11.386, 11.006, 8.565], [13.826, 0.769, 2.069], [1.514, 9.157, 9.318], [6.835, 0.444, 6.271], [9.721, 7.906, 13.733], [1.11, 4.967, 11.497], [4.699, 9.764, 6.526], [3.293, 3.651, 4.673], [2.304, 6.424, 0.846], [6.903, 10.955, 12.966], [13.877, 9.832, 2.753], [2.218, 0.125, 5.679], [12.567, 7.389, 1.967], [1.449, 11.935, 7.451], [6.602, 13.744, 12.986], [8.245, 12.092, 2.978], [13.814, 8.876, 12.874], [13.605, 1.5, 12.039], [12.572, 8.799, 6.556], [10.151, 3.887, 11.644], [4.27, 13.879, 11.315], [10.158, 10.806, 12.486], [0.522, 13.135, 13.753], [8.762, 4.421, 1.256], [5.368, 3.588, 7.231], [10.165, 0.7, 13.954], [10.02, 6.882, 3.705], [1.984, 9.711, 5.753], [5.166, 12.452, 3.212], [2.182, 12.693, 3.336], [13.7, 1.885, 5.03], [4.75, 5.611, 13.634], [12.117, 12.555, 5.209], [3.27, 2.059, 8.407], [6.872, 8.459, 2.027], [12.014, 11.051, 0.897], [6.762, 3.184, 9.765], [12.577, 3.441, 10.002], [11.544, 3.462, 3.883], [7.587, 7.65, 11.771], [7.348, 3.847, 12.897], [5.155, 7.38, 9.99], [1.47, 13.891, 9.887], [9.539, 1.479, 4.228], [0.56, 11.295, 11.252], [0.808, 4.285, 6.553], [4.348, 9.849, 12.799], [9.115, 0.709, 9.967], [8.389, 10.402, 5.471], [3.733, 6.502, 4.199], [9.697, 3.715, 7.276], [11.391, 7.233, 9.764], [5.152, 13.52, 8.181], [7.295, 11.657, 9.377], [8.444, 7.981, 7.404], [1.604, 3.652, 1.18], [7.747, 5.516, 5.007], [3.626, 3.897, 11.074], [11.162, 12.872, 10.725], [2.157, 6.463, 7.916]]}}, "run_times": ["a learned potential's quench at 0.5 K/ps in LAMMPS, 4 melts to a run, 4 runs (400 atoms): 5,866 to 5,927 s each on 4 vCPUs (AMD EPYC).", "a learned potential's quench of 6 small cells in LAMMPS (80 atoms): 299 s on 4 vCPUs (AMD EPYC).", "r²SCAN-D3 relaxation, 6 runs (80 atoms): 331 to 636 s each on 16 vCPUs (AMD EPYC).", "r²SCAN-D3 single point, 6 runs (80 atoms): 13 to 20 s each on 16 vCPUs (AMD EPYC).", "HSE06 single point, 6 runs (80 atoms): 42 to 78 s each on 16 vCPUs (AMD EPYC)."]}